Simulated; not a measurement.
{"formula": "Y2Sc3S6", "space_group": "C2/m", "property": "plasma frequency and Fermi velocity", "method": {"name": "r²SCAN", "program": "The DFT code and BoltzTraP2 26.3.1", "known_error": "In our tests on 28 metals, its plasma frequencies missed the measured ones by 13% in the median and were mostly too high, most of all in the magnets Fe and FeSn, at 1.7 and 2.6 times the measured."}, "notes": ["BoltzTraP2 interpolated the bands from 1880 irreducible k-points. The sums over the Fermi surface are at 300 K, without spin–orbit coupling. The plasma frequency is Drude's, unscreened. All electrons are taken to have one mean free path λ, which isn't calculated. Correlations that make electrons heavier are left out."], "values": {"plasma_frequency_eV": 4.17, "rms_fermi_velocity_1e5_m_per_s": 5.68, "resistivity_times_mean_free_path_1e-16_ohm_m2": 16.7, "lowest_plasma_frequency_eV": 3.8, "highest_plasma_frequency_eV": 4.52, "resistivity_times_mean_free_path_along_best_axis_1e-16_ohm_m2": 14.3, "resistivity_times_mean_free_path_along_worst_axis_1e-16_ohm_m2": 19.9}, "structure": {"cell": {"a": 6.499, "b": 11.231, "c": 6.595, "beta": 109.18}, "sites": [["Y", "4g", 0, 0.1661, 0], ["Sc", "2c", 0, 0, 0.5], ["Sc", "4h", 0, 0.3368, 0.5], ["S", "4i", 0.2569, 0, 0.261], ["S", "8j", 0.2453, 0.1661, 0.7344]], "relaxed_in": "r²SCAN", "starting_structure": "a calculated one from the Alexandria database"}, "ground_state": {"method": "r²SCAN", "program": "dft", "energy_above_hull_meV_per_atom": 3, "magnetic_order": "none"}, "notes_on_the_results": {"notes": ["The plasma frequency is 4.52 eV at 11° from [101], 4.16 along b and 3.80 at 12° from [10−1], with a root mean square of 4.17. On their own k-mesh, these sums have 0.43 states per eV and atom at the Fermi level.", "The resistivity times λ is 14.3 × 10⁻¹⁶ Ω m² at 15° from [101], 17.0 along b and 19.9 at 15° from [10−1], with a harmonic mean of 16.7."]}, "run_times": {"this_property": ["r²SCAN single point with band energies, 7 runs (11 atoms, 6×6×6 k-mesh): from 9 s (bands at 100 k-points) to 39 s (bands at 1,880 k-points) on 16 vCPUs (AMD EPYC), summing to 2.2 min.", "BoltzTraP2, band interpolation and Boltzmann transport, 4 runs (11 atoms, 4 bands): from 4 s (100 irreducible k-points) to 21 s (1,880 irreducible k-points) on 4 vCPUs (AMD EPYC), summing to 38 s.", "Together these used 38 vCPU-minutes."]}}